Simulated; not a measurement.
{"material": "amorphous SiO₂/largely crystalline HfO₂ with an oxide layer of 50% Ba and 50% Nd", "family": "dipole layers between amorphous silica and largely crystalline hafnia", "design": {"dopant": "Ba", "codopant": "Nd", "share": 50}, "added_cations_1e14_per_cm2": {"Ba": 3.63, "Nd": 3.63}, "method": "Learned potentials made this structure. NEP89 quenched the two films, and PET-MAD relaxed them, and then, with every mass set to 25 u, melted the middle of the stack at 5000 K, held it at 3200 K for 4.5 ps, cooled it to 1400 K in 9 ps and then to 100 K, and relaxed it. r²SCAN in our DFT code at 500 eV (PAW, Γ point, dipole correction) then relaxed it for up to 12 steps, towards 0.12 eV/Å. Atoms tagged 0 stayed where the potentials put them, and those tagged 2 moved as one body. The undoped stacks' and crystalline oxides' values were calculated beforehand in our DFT code, with the same PAW files. A threshold shift is the vacuum step of a blank, which is the same stack with a layer of HfO₂, less this stack's. The learned potential is poor for open 4f shells, so it melted La in place of Nd, and only the DFT relaxation tells the two apart. There Nd is trivalent, with its 4f electrons held in the core, so their levels are left out of the gap.", "check_against_measurements": "This method missed its check: for six elements, differences between mean shifts were 0.32 V off, where 0.25 was allowed and predicting no change gives 0.44. That supports a large change's direction, and not its size. The other quantities are unchecked. No measured shift was compared for Ba. No measured shift was compared for Nd.", "limits": "There is no silicon channel, gate metal or fixed charge, and the layer was put at the interface by hand. The potentials have no explicit long-range electrostatics. PET-MAD's energies favour large dipoles more than r²SCAN's do, so it probably exaggerates differences between layers. The slab's free faces can set its gap. The melt's height is fixed by an assumed volume for each oxide, which the added thickness mostly repeats.", "note": "This is one small glass. Its step scatters from glass to glass by 0.6 to 1.2 V, depending on the layer, so only the mean of many is a prediction. A state's shares are as our DFT code divides it among the atoms, and another division would give other shares.", "caution": "Some of these results are doubtful; see the notes after them.", "zero_of_the_shifts": "The blank only adds HfO₂ to HfO₂, which should shift nothing, yet its vacuum step lies 0.26 ± 0.05 V from that of the stack with no layer, for an unknown cause. So the zero of these shifts is unsure by about that much, and those from the blank were mostly more negative than the measured ones.", "threshold_shift_of_all_cells_V": {"mean": -1.04, "standard_error": 0.076, "cells": 128, "mean_from_the_stack_with_no_layer": -0.775}, "r2SCAN": {"vacuum_step_hafnia_less_silica_eV": -0.131, "slab_gap_eV": 3.953, "highest_filled_state_shares": {"O": 0.95, "Si": 0.0, "Hf": 0.05, "Nd": 0.0, "Ba": 0.0}, "lowest_empty_state_shares": {"O": 0.61, "Si": 0.16, "Hf": 0.03, "Nd": 0.15, "Ba": 0.04}, "threshold_shift_V": -0.971, "largest_force_left_eV_per_angstrom": 0.083, "dopants": {"Ba": {"effective_coordination_number": 6.34, "oxygen_bond_angstrom": 2.752, "share_of_its_oxygens_on_Si": 0.68, "share_of_its_oxygens_on_Hf": 0.41}, "Nd": {"effective_coordination_number": 5.21, "oxygen_bond_angstrom": 2.383, "share_of_its_oxygens_on_Si": 0.42, "share_of_its_oxygens_on_Hf": 0.63}}, "Si_O_Si_bridges": 43, "oxygens_on_one_Si": 10, "O_O_bonds": 0}, "structure_from_the_learned_potentials": {"cell_angstrom": [10.5, 10.5, 29.0], "elements": "O Si O Si O O Si Si O Si O Si O O O O Si O O O O Si Si O O O Si O O O O O Si O O O O Si O O O O Si O O Si Si Si O O O Si O O Si O O O O O O Si Si O O O O O Si Si Si Si O O O O O Hf O Hf O Hf O O O O Hf O O O Hf O O O Hf Hf O O O O O Hf O O O Hf O O O O O Hf Hf Hf Hf Hf Hf O O Hf O O O O Hf Hf O Hf O O Hf O Hf O O O O Hf Hf Hf O O O O Nd O O O Ba Nd O O Ba O O Nd Ba O O O Nd Ba", "tags": "110001111000001110101000011001101010100010010100000011001001111111111100121211121111221212211211111221221222122112122122212212122222111122121211111111111111111111", "positions_angstrom": [[2.735, 0.582, 13.072], [7.164, 2.487, 10.949], [5.775, 4.204, 5.282], [0.482, 7.724, 5.925], [7.397, 4.171, 7.292], [2.836, 3.525, 9.614], [5.781, 10.413, 10.672], [0.67, 9.12, 15.109], [5.592, 5.691, 10.571], [7.151, 4.893, 5.845], [1.87, 5.605, 8.161], [2.647, 4.184, 8.171], [4.549, 8.046, 6.183], [10.038, 4.964, 7.157], [7.095, 2.767, 9.39], [7.602, 8.188, 14.878], [5.676, 7.001, 9.636], [0.224, 9.252, 5.381], [7.156, 7.799, 9.67], [6.677, 8.81, 7.296], [6.029, 1.412, 11.339], [1.114, 0.074, 5.834], [10.056, 5.0, 5.526], [2.691, 8.866, 8.086], [0.391, 0.531, 7.202], [1.67, 5.117, 11.288], [2.152, 3.585, 11.064], [0.072, 7.45, 7.501], [1.223, 1.496, 5.052], [10.187, 5.817, 9.668], [0.204, 0.279, 11.827], [8.544, 4.627, 5.021], [3.333, 9.124, 9.641], [0.797, 4.043, 5.045], [0.804, 2.679, 11.135], [3.434, 2.932, 5.336], [6.991, 10.314, 9.553], [5.918, 7.465, 6.814], [4.088, 4.281, 7.436], [10.306, 6.548, 5.043], [0.029, 7.67, 15.37], [8.363, 1.619, 7.387], [0.286, 5.98, 8.181], [9.672, 4.917, 12.227], [2.669, 10.062, 5.887], [6.041, 5.214, 12.048], [9.507, 0.617, 8.009], [7.537, 9.067, 8.642], [5.611, 6.534, 8.107], [2.092, 7.518, 5.873], [8.942, 9.605, 8.114], [4.738, 3.371, 6.239], [8.673, 2.042, 11.516], [9.916, 1.167, 9.458], [7.131, 2.637, 7.776], [1.788, 3.089, 7.299], [0.336, 7.252, 11.822], [5.706, 2.26, 7.01], [6.842, 6.506, 5.877], [4.785, 4.994, 13.106], [4.39, 10.364, 9.776], [10.175, 1.556, 10.97], [3.664, 3.77, 13.545], [4.292, 7.818, 9.993], [3.324, 3.146, 12.066], [1.922, 9.61, 16.062], [5.926, 9.425, 11.902], [2.289, 9.341, 10.934], [1.691, 10.176, 12.318], [0.128, 5.782, 11.274], [1.808, 2.898, 5.661], [3.081, 8.616, 6.521], [3.664, 5.797, 18.176], [2.029, 9.072, 23.975], [0.202, 5.626, 18.182], [5.529, 9.07, 23.971], [5.807, 7.756, 19.247], [0.089, 6.92, 19.841], [0.713, 8.45, 18.799], [3.78, 2.673, 23.537], [10.47, 2.595, 15.127], [4.094, 1.47, 19.566], [9.066, 0.094, 20.327], [2.305, 4.452, 14.05], [3.782, 4.142, 22.146], [7.281, 4.141, 22.155], [9.262, 4.142, 18.746], [2.038, 6.629, 23.919], [3.434, 8.412, 18.308], [0.278, 4.145, 22.158], [7.278, 2.668, 23.542], [5.839, 2.273, 18.798], [5.558, 0.187, 20.318], [9.028, 6.628, 23.926], [4.084, 6.887, 19.804], [0.079, 1.353, 19.817], [7.68, 1.666, 14.927], [3.319, 3.232, 19.664], [2.023, 5.912, 20.252], [2.032, 3.821, 23.967], [7.283, 1.416, 21.955], [3.95, 7.303, 16.638], [3.787, 6.67, 21.961], [0.271, 1.419, 21.96], [7.54, 5.257, 18.328], [5.532, 5.259, 22.443], [0.276, 9.391, 22.161], [7.282, 6.669, 21.964], [8.71, 3.267, 17.024], [3.777, 9.39, 22.154], [9.027, 3.82, 23.975], [2.157, 4.435, 18.734], [6.399, 6.754, 14.689], [3.78, 7.921, 23.548], [1.972, 9.851, 18.166], [0.278, 7.924, 23.554], [9.029, 5.26, 22.451], [3.34, 0.891, 17.791], [5.53, 1.376, 23.907], [7.279, 7.921, 23.551], [3.778, 1.415, 21.955], [7.388, 4.931, 15.004], [7.281, 9.388, 22.157], [5.53, 6.626, 23.92], [9.091, 1.376, 16.278], [0.277, 2.672, 23.545], [8.705, 2.512, 19.742], [5.53, 0.004, 22.438], [0.281, 6.671, 21.969], [9.027, 9.072, 23.979], [2.027, 0.008, 22.444], [5.526, 3.818, 23.968], [7.209, 6.521, 19.861], [4.746, 8.038, 14.862], [8.771, 7.748, 19.603], [9.116, 5.372, 20.392], [2.027, 1.38, 23.912], [9.027, 0.008, 22.445], [7.298, 1.046, 19.592], [2.032, 5.261, 22.445], [0.357, 0.784, 17.856], [9.025, 1.377, 23.918], [0.571, 3.26, 19.336], [5.448, 5.488, 20.377], [6.299, 3.946, 16.908], [2.503, 6.636, 15.618], [2.018, 3.799, 16.846], [6.836, 3.789, 11.887], [8.769, 8.47, 12.591], [8.692, 3.524, 13.802], [1.978, 0.338, 20.1], [5.586, 6.151, 16.451], [2.835, 7.061, 12.906], [10.0, 10.24, 15.329], [6.871, 6.413, 12.687], [0.749, 5.338, 15.639], [8.68, 8.545, 17.217], [7.906, 0.504, 17.725], [4.261, 2.722, 14.609], [1.16, 9.117, 13.498], [2.109, 1.85, 15.676], [5.409, 0.158, 14.112]]}, "structure_after_r2SCAN": {"cell_angstrom": [10.5, 10.5, 29.0], "elements": "O Si O Si O O Si Si O Si O Si O O O O Si O O O O Si Si O O O Si O O O O O Si O O O O Si O O O O Si O O Si Si Si O O O Si O O Si O O O O O O Si Si O O O O O Si Si Si Si O O O O O Hf O Hf O Hf O O O O Hf O O O Hf O O O Hf Hf O O O O O Hf O O O Hf O O O O O Hf Hf Hf Hf Hf Hf O O Hf O O O O Hf Hf O Hf O O Hf O Hf O O O O Hf Hf Hf O O O O Nd O O O Ba Nd O O Ba O O Nd Ba O O O Nd Ba", "tags": "110001111000001110101000011001101010100010010100000011001001111111111100121211121111221212211211111221221222122112122122212212122222111122121211111111111111111111", "positions_angstrom": [[2.613, 0.751, 13.06], [7.195, 2.503, 10.93], [5.775, 4.204, 5.282], [0.482, 7.724, 5.925], [7.397, 4.171, 7.292], [2.85, 3.477, 9.578], [5.784, 10.443, 10.645], [0.66, 9.09, 14.849], [5.533, 5.661, 10.494], [7.151, 4.893, 5.845], [1.87, 5.605, 8.161], [2.647, 4.184, 8.171], [4.549, 8.046, 6.183], [10.038, 4.964, 7.157], [7.101, 2.775, 9.375], [7.498, 8.276, 14.724], [5.676, 7.013, 9.628], [0.224, 9.252, 5.381], [7.158, 7.797, 9.654], [6.677, 8.81, 7.296], [6.075, 1.425, 11.326], [1.114, 0.074, 5.834], [10.056, 5.0, 5.526], [2.691, 8.866, 8.086], [0.391, 0.531, 7.202], [1.747, 5.14, 11.194], [2.224, 3.598, 11.051], [0.072, 7.45, 7.501], [1.223, 1.496, 5.052], [10.172, 5.726, 9.648], [0.199, 0.292, 11.739], [8.544, 4.627, 5.021], [3.378, 9.185, 9.596], [0.797, 4.043, 5.045], [0.864, 2.7, 11.142], [3.434, 2.932, 5.336], [7.023, 10.319, 9.557], [5.918, 7.465, 6.814], [4.088, 4.281, 7.436], [10.306, 6.548, 5.043], [-0.045, 7.661, 15.053], [8.363, 1.619, 7.387], [0.286, 5.98, 8.181], [9.837, 5.006, 12.317], [2.669, 10.062, 5.887], [6.095, 5.25, 11.949], [9.507, 0.617, 8.009], [7.537, 9.067, 8.642], [5.611, 6.534, 8.107], [2.092, 7.518, 5.873], [8.942, 9.605, 8.114], [4.738, 3.371, 6.239], [8.719, 2.109, 11.474], [9.944, 1.232, 9.42], [7.131, 2.637, 7.776], [1.788, 3.089, 7.299], [0.41, 7.32, 11.61], [5.706, 2.26, 7.01], [6.842, 6.506, 5.877], [4.881, 5.047, 13.047], [4.446, 10.416, 9.663], [10.213, 1.609, 10.936], [3.772, 3.818, 13.46], [4.304, 7.859, 9.964], [3.477, 3.178, 11.973], [1.876, 9.625, 15.794], [5.822, 9.433, 11.853], [2.363, 9.47, 10.874], [1.702, 10.259, 12.234], [0.205, 5.805, 11.228], [1.808, 2.898, 5.661], [3.081, 8.616, 6.521], [3.531, 5.865, 17.824], [1.954, 9.136, 23.565], [0.126, 5.664, 17.738], [5.455, 9.134, 23.561], [5.748, 7.714, 18.684], [0.017, 6.926, 19.45], [0.617, 8.476, 18.412], [3.705, 2.737, 23.127], [10.486, 2.575, 14.817], [4.039, 1.522, 19.149], [8.988, 0.152, 19.906], [2.367, 4.456, 13.847], [3.708, 4.206, 21.736], [7.207, 4.205, 21.745], [9.185, 4.19, 18.288], [1.963, 6.693, 23.509], [3.351, 8.467, 18.03], [0.204, 4.209, 21.748], [7.204, 2.732, 23.131], [5.774, 2.303, 18.32], [5.494, 0.244, 19.9], [8.954, 6.692, 23.516], [4.005, 6.941, 19.425], [-0.008, 1.427, 19.43], [7.72, 1.596, 14.539], [3.296, 3.286, 19.257], [1.936, 5.942, 19.876], [1.958, 3.885, 23.557], [7.209, 1.48, 21.545], [3.878, 7.335, 16.33], [3.713, 6.734, 21.551], [0.197, 1.483, 21.55], [7.463, 5.28, 17.896], [5.457, 5.324, 22.033], [0.202, 9.455, 21.751], [7.208, 6.733, 21.554], [8.643, 3.285, 16.564], [3.703, 9.454, 21.744], [8.953, 3.884, 23.565], [2.088, 4.458, 18.362], [6.368, 6.781, 14.467], [3.706, 7.986, 23.138], [1.906, 9.879, 17.859], [0.204, 7.988, 23.144], [8.955, 5.325, 22.041], [3.28, 0.92, 17.38], [5.456, 1.441, 23.497], [7.205, 7.985, 23.141], [3.704, 1.48, 21.545], [7.389, 5.001, 14.722], [7.207, 9.452, 21.746], [5.456, 6.69, 23.51], [9.118, 1.352, 15.946], [0.203, 2.737, 23.135], [8.626, 2.562, 19.291], [5.456, 0.068, 22.028], [0.207, 6.735, 21.559], [8.953, 9.136, 23.569], [1.953, 0.072, 22.034], [5.452, 3.882, 23.558], [7.13, 6.528, 19.439], [4.73, 8.091, 14.616], [8.7, 7.769, 19.296], [9.047, 5.378, 19.963], [1.953, 1.445, 23.502], [8.953, 0.072, 22.034], [7.232, 1.091, 19.178], [1.958, 5.325, 22.035], [0.272, 0.822, 17.462], [8.951, 1.442, 23.508], [0.488, 3.308, 18.938], [5.377, 5.544, 19.978], [6.225, 3.918, 16.51], [2.438, 6.762, 15.254], [1.978, 3.823, 16.501], [6.913, 3.841, 11.821], [8.864, 8.51, 12.552], [8.7, 3.536, 13.678], [1.907, 0.406, 19.712], [5.362, 6.009, 16.045], [2.958, 7.147, 12.663], [9.969, 10.202, 14.96], [6.895, 6.52, 12.472], [0.766, 5.351, 15.282], [8.689, 8.586, 16.951], [7.83, 0.519, 17.319], [4.377, 2.816, 14.568], [1.254, 9.089, 13.294], [2.125, 1.846, 15.371], [5.551, 0.136, 14.148]]}, "notes_on_the_results": {"known_limit": "Where our DFT code holds a lanthanide's 4f shell in the core, it uses pslibrary's PAW files with an added f projector. That projector was set by agreement with VASP, so a repeat in VASP isn't wholly independent. "}, "run_times": ["melt and quench of 2 cells with the learned potential PET-MAD, 64 runs (162 atoms): 2,136 to 4,537 s each on 4 vCPUs (AMD EPYC, Intel Xeon).", "r²SCAN relaxation in our DFT code, 128 runs (162 atoms): 134 to 1,223 s each on 16 vCPUs (AMD EPYC, Intel Xeon).", "HSE06 single point in our DFT code, 4 runs (162 atoms): 414 to 756 s each on 16 vCPUs (AMD EPYC, Intel Xeon)."]}